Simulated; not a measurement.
{"formula": "SrYAgTeSe2", "space_group": "Cmcm", "property": "refractive index and optical absorption", "method": {"name": "r²SCAN+rVV10 by independent particles, moved to HSE06's gap, without excitons, local fields, phonons or spin–orbit coupling", "program": "dft", "known_error": "In our tests on 54 crystals with direct gaps over 1.2 eV, it missed the refractive index measured below the gap by 3% on average, while Abbe numbers were about a quarter too high, and absorption near the edge was often only half the measured."}, "notes": ["If p, d or f levels of Te form a band edge, spin–orbit coupling mixes them, which can brighten a weak or forbidden transition, though not one that parity forbids, and can shrink the spread between polarisations.", "The onsets share the error of HSE06's gap. In our tests on 80 compounds of Cu or Ag, HSE06 missed the measured gap by 0.35 eV on average, and was usually too narrow.", "Coordinates of k are in the reciprocal axes of the conventional cell.", "The remaining notes are on the crystal's structure and ground state.", "r²SCAN+rVV10 puts Cu's and Ag's filled d levels too high, so such a compound's gap is typically 0.6 to 1.1 eV too narrow, and can close.", "With spin–orbit coupling a gap in r²SCAN+rVV10 is usually too narrow, so it needn't be nearer the real one than the gap without."], "caution": "Some of these results are doubtful; see the notes after them.", "structure": {"cell": {"a": 4.195, "b": 14.216, "c": 11.158}, "sites": [["Ag", "4c", 0, 0.4761, 0.25], ["Sr", "4c", 0, 0.7788, 0.25], ["Y", "4a", 0, 0, 0], ["Te", "4c", 0, 0.1014, 0.25], ["Se", "8f", 0, 0.3667, 0.0613]], "relaxed_in": "r²SCAN+rVV10", "starting_structure": "a calculated one from the Open Quantum Materials Database"}, "values": {"refractive_index_at_long_wavelengths": 2.63, "electronic_permittivity": 6.9, "refractive_index_at_589_nm": 2.87, "refractive_index_at_589_nm_by_polarisation": {"along a": 2.88, "along b": 2.84, "along c": 2.9}, "birefringence_at_long_wavelengths": 0.039, "birefringence_at_589_nm": 0.065, "abbe_number": null, "onset_of_direct_absorption_at_1_per_μm_eV": 2.69, "onset_above_band_gap_eV": 0.94, "onset_of_direct_absorption_at_10_per_μm_eV": 3.14, "direct_absorption_at_589_nm_per_μm": 0.86, "efficiency_of_an_ideal_solar_cell_0.5_μm_thick_by_direct_absorption_percent": 14.3}, "ground_state": {"method": "r²SCAN+rVV10", "program": "dft", "energy_above_hull_meV_per_atom": 77, "magnetic_order": "none"}, "notes_on_the_results": {"notes": ["Every transition is moved up by 0.41 eV, which makes the least direct gap 1.80 eV, as in HSE06. The band gap in HSE06 is 1.75 eV, and without phonons nothing is absorbed between the two.", "The transition across r²SCAN+rVV10's least direct gap, at the zone-boundary point k = (0, 1, 0), is forbidden or nearly so: its Kane energy 2|p|²/m is under 0.01 eV. The first transition at that point whose mean Kane energy is 1 eV or more lies 1.66 eV higher.", "Direct absorption that is under 1 per μm, but can still matter in a thick piece, begins at the least direct gap of 1.80 eV.", "Some polarisation reaches 1 per μm at 1.94 eV, and at 2.87 eV all of them do, a spread of 0.93 eV. By axis, it is first reached at 1.94 eV along a, 2.65 eV along b and 2.87 eV along c. In between, the strongest absorption falls back to 1.6 per μm, at 2.68 eV.", "Up to 9 eV, the mean ε₂, smoothed by 0.1 eV, has peaks of 11 at 3.9 eV and 9.9 at 4.8 eV.", "Light of 589 nm lies above the direct gap, so the index there is the real part of a complex one, which we haven't tested and which can change fast with the wavelength. The mean index rises by 0.1970 from 656 to 486 nm, for an Abbe number of 9.5, which doesn't count, since the crystal absorbs at or near those wavelengths.", "Sunlight (AM1.5G) offers 21.1 mA/cm² above the band gap of 1.75 eV, of which a film 500 nm thick on a mirror, with no reflection at its front, absorbs 10.9. With only the radiative loss of a perfect absorber with that gap, a film's efficiency would be 14.3%.", "Spin–orbit coupling, which is left out, narrows the least direct gap by 0.13 eV, and may move the onsets by as much."]}, "run_times": {"this_property": ["HSE06 single point with band energies (12 atoms, 81 k-points, bands at 5 k-points): 45 s on 16 vCPUs (AMD EPYC).", "r²SCAN+rVV10 single point with independent-particle optics (12 atoms, 81 k-points, 168 bands, k·p interpolation between the k-points): 1.8 min on 4 vCPUs (AMD EPYC).", "r²SCAN+rVV10 single point with independent-particle optics (12 atoms, 81 k-points, 1 k-point for the optics, 39 empty bands): 40 s on 4 vCPUs (AMD EPYC).", "Together these used 22 vCPU-minutes."]}}